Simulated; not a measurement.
{"formula": "Sr4CeHfO8", "space_group": "P2/m", "property": "relaxed structure and formation energy", "method": {"name": "r²SCAN", "program": "dft", "known_error": "On oxides and halides in our tests, it missed measured formation enthalpies by 0.07 eV per atom and volumes by 1% on average. Its competing phases and elements may have used any of our builds. Put on one zero, their energies agreed within 0.13 meV per atom in nine of ten, but about one magnetic run in fifty ended in another state."}, "notes": ["A learned potential took the relaxation's first steps, and DFT finished it. No distortion of lower symmetry was looked for, except any that an order of spins or orbitals brings, so the crystal may be unstable against one.", "The values with spin–orbit coupling rest on a further run, with no atom moved. All the others leave it out.", "The hull is built from a list of measured and predicted phases of these elements, in the same method. Most of those were relaxed by a learned potential and then loosely by DFT, which in a few left the potential's cell as it was.", "In our tests the cohesive energies of 22 transition metals missed by 0.4 eV per atom on average, and a compound carries its elements' errors in proportion.", "A label such as Sr1 counts that element's sites, in the structure's order.", "The formation energy is relative to fcc Sr (ferromagnetic in r²SCAN, unlike the real metal; the moments lower that metal by about 8 meV per Sr atom), fcc Ce, hcp Hf and O₂ molecules.", "Our list of phases has no other structure of this formula, so none was compared.", "The gap in r²SCAN is typically 20 to 30% too narrow, by our tests."], "values": {"formation_energy_eV_per_atom": -3.357, "energy_above_hull_meV_per_atom": 39, "cohesive_energy_eV_per_atom": 6.23, "band_gap_eV": 2.66, "gap_is_direct": true, "least_direct_gap_eV": 2.66, "density_g_per_cm3": 6.06, "volume_Å3_per_atom": 15.61, "magnetic_order": "none", "formation_energy_with_spin_orbit_eV_per_atom": -3.358, "band_gap_with_spin_orbit_eV": 2.6, "least_direct_gap_with_spin_orbit_eV": 2.6, "dimensions_of_bonding": 3, "is_polar": false, "nearest_neighbours_Å": {"Hf–O": 2.05, "Ce–O": 2.21, "Sr–O": 2.49}, "neighbours": {"Sr1": "7 O (6 at 2.51 to 2.62 and 1 at 3.10 Å)", "Sr2": "7 O at 2.49 to 2.90 Å", "Ce": "6 O (2 at 2.21 and 4 at 2.28 Å) [CeO₆ octahedron, angles 81 to 99°]", "Hf": "6 O (2 at 2.05 and 4 at 2.20 Å) [HfO₆ octahedron, angles 76 to 104°]", "O1": "2 Ce at 2.28 Å and 3 Sr (1 at 2.49, 1 at 2.70 and 1 at 3.10 Å)", "O2": "2 Hf at 2.20 Å (104° apart) and 3 Sr (1 at 2.57, 1 at 2.62 and 1 at 2.90 Å)", "O3": "1 Ce at 2.21 Å and 4 Sr (2 at 2.51 and 2 at 2.52 Å)", "O4": "1 Hf at 2.05 Å and 4 Sr (2 at 2.51 and 2 at 2.53 Å)"}, "shortest_distances_of_other_pairs_Å": {"Sr–Sr": 3.36, "Ce–Ce": 3.48, "Hf–Hf": 3.48, "Sr–Hf": 3.61, "Sr–Ce": 3.73}, "lowest_mixture_of_other_formulas": [{"formula": "Sr2CeO4", "space_group": "Pbam", "share_of_atoms": 0.5, "formation_energy_eV_per_atom": -3.335, "structure_is_from": "the Materials Project"}, {"formula": "SrHfO3", "space_group": "Pnma", "share_of_atoms": 0.357, "formation_energy_eV_per_atom": -3.652, "structure_is_from": "the Materials Project"}, {"formula": "SrO", "space_group": "Fm-3m", "share_of_atoms": 0.143, "formation_energy_eV_per_atom": -2.976, "structure_is_from": "the Materials Project"}], "energy_above_that_mixture_meV_per_atom": 39}, "structure": {"cell": {"a": 6.088, "b": 3.475, "c": 10.329, "beta": 90.8}, "sites": [["Sr", "2m", 0.0668, 0, 0.3265], ["Sr", "2m", 0.4351, 0, 0.8138], ["Ce", "1b", 0, 0.5, 0], ["Hf", "1h", 0.5, 0.5, 0.5], ["O", "2m", 0.232, 0, 0.0443], ["O", "2m", 0.2917, 0, 0.545], ["O", "2n", 0.1365, 0.5, 0.803], ["O", "2n", 0.3634, 0.5, 0.3175]], "relaxed_in": "r²SCAN", "before_relaxation": {"source": "a calculated one, made by putting other elements into a structure from the Materials Project or the Crystallography Open Database and relaxing it with the learned potential PET-OMat", "space_group": "P2/m", "cell": {"a": 6.138, "b": 3.493, "c": 10.411, "beta": 90.9}, "sites": [["Sr", "2m", 0.0667, 0, 0.3268], ["Sr", "2m", 0.4351, 0, 0.8143], ["Ce", "1b", 0, 0.5, 0], ["Hf", "1h", 0.5, 0.5, 0.5], ["O", "2m", 0.2315, 0, 0.0437], ["O", "2m", 0.2919, 0, 0.5442], ["O", "2n", 0.1357, 0.5, 0.8033], ["O", "2n", 0.3647, 0.5, 0.3181]]}}, "notes_on_the_results": {"notes": ["Through its 7 O, Sr1 shares faces with 2 Sr, edges with 3 Sr, 2 Ce and 2 Hf, and corners with 6 Sr and 2 Hf. Through its 7 O, Sr2 shares faces with 2 Sr, edges with 3 Sr, 2 Ce and 2 Hf, and corners with 6 Sr and 2 Ce. Through its 6 O, Ce shares edges with 8 Sr and 2 Ce, and corners with 4 Sr. Through its 6 O, Hf shares edges with 8 Sr and 2 Hf, and corners with 4 Sr.", "No moments survive from a start with parallel spins.", "The band gap is direct, at the zone-boundary point k = (0.5, 0, −0.5). The conduction bands are as low at the zone-boundary point k = (0.5, 0, 0), to within 0.01 eV. Here k is in the reciprocal axes of the conventional cell."]}, "run_times": {"relaxation_and_ground_state": ["The learned potential PET-MAD, first guess at the structure, which DFT may not use (14 atoms): 13 s on 4 vCPUs (AMD EPYC).", "r²SCAN single point, 3 runs (14 atoms): from 10 s (30 k-points) to 30 s (180 k-points) on 4 vCPUs (Intel Xeon), summing to 63 s.", "r²SCAN relaxation (14 atoms, 48 k-points, 6 steps): 10 s on 16 vCPUs (Intel Xeon).", "r²SCAN single point with band energies (14 atoms, 48 k-points, bands at 109 k-points): 16 s on 16 vCPUs (Intel Xeon).", "r²SCAN single point with band energies (14 atoms, 48 k-points, bands at 30 k-points): 26 s on 4 vCPUs (Intel Xeon).", "r²SCAN+SOC single point with band energies (14 atoms, 30 k-points, bands at 13 k-points): 19 s on 16 vCPUs (Intel Xeon).", "Together these used 19 vCPU-minutes."]}}